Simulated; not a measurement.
{"formula": "Ca2ZrO4", "space_group": "Pbam", "property": "point defect", "of": {"defect": "Li on Ca's site"}, "method": {"name": "DD-RSH-CAM supercell at one k-point, with the atoms held where r²SCAN left them after a search in PBEsol, and corrected for its size", "program": "VASP 6.6.1, with our DFT code for the band gap and the permittivities, and pydefect 0.10.1 for the correction", "known_error": "Four deep acceptors' levels were 0.4 to 1.2 eV deeper than measured."}, "notes": ["Charges from +1 to −1 were calculated, in a supercell of 84 atoms whose images lie 11.4 Å apart. There, at one mean-value k-point, away from Γ, VASP relaxed ten defect structures with PBEsol, and then, with r²SCAN, the best at each charge that the defect held. A relaxation stops, often at its first step in the second functional, once it is predicted to gain under 4 meV more in the first or 8 meV in the second, and that gain is counted. One that runs out of steps may have up to 50 meV left. The size correction (after Kumagai and Oba) uses a static permittivity of 13 to 25 by axis.", "VASP then ran DD-RSH-CAM on three of the defect's structures and on the perfect cell, with the atoms held. Those are the states that were stable in r²SCAN or might become so, and the hybrid hasn't tested any other charge. The valence-band top is the perfect cell's highest level, moved by r²SCAN's step from its k-point to the true top, and the gap of 6.9 eV is DD-RSH-CAM's by our DFT code. DD-RSH-CAM's share of exact exchange falls from 100% at short range to 26% at long range, which is the inverse of the crystal's electronic permittivity, and is half way between at 0.3 Å. Where a band edge is made of d levels whose shell isn't full, DD-RSH-CAM's gap can be far too wide: by 1 to 3 eV in the monoxides from MnO to NiO (Liu et al., 2020, J. Phys.: Condens. Matter 32, 015502). In our tests it is 0.7 eV too wide in TiO₂, whose shell is empty, and in LiCoO₂, whose cobalt has no moment, it is 6.5 eV where HSE06 gives 4.2.", "This Li has no valence electron left to give once the defect's charge is −1, so at +1 the further holes are on the host's atoms. Only the nearest neighbours are listed, so longer bonds may be left out.", "The remaining notes are on the crystal's structure and ground state.", "The gap in r²SCAN is typically 20 to 30% too narrow, by our tests."], "caution": "Some of these results are doubtful; see the notes after them.", "structure": {"cell": {"a": 5.716, "b": 9.854, "c": 3.289}, "sites": [["Ca", "4g", 0.0667, 0.3197, 0], ["Zr", "2b", 0, 0, 0.5], ["O", "4g", 0.2293, 0.0439, 0], ["O", "4h", 0.1389, 0.8055, 0.5]], "relaxed_in": "r²SCAN", "starting_structure": "a calculated one from the Open Quantum Materials Database"}, "values": {"host_band_gap_eV": 6.95, "stable_charges": [1, 0, -1], "further_charges_may_be_stable": true, "transition_levels": [{"charges": "+1/0", "above_valence_band_eV": 1.33, "below_conduction_band_eV": 5.62}, {"charges": "0/-1", "above_valence_band_eV": 1.84, "below_conduction_band_eV": 5.1}]}, "ground_state": {"method": "r²SCAN", "program": "our DFT code", "energy_above_hull_meV_per_atom": 0, "magnetic_order": "none"}, "notes_on_the_results": {"notes": ["As the Fermi level rises through the gap, the defect's charge goes from +1 to 0, then −1. (+1/0) lies 1.33 eV above the valence-band top and 5.62 eV below the conduction-band bottom. (0/−1) lies 1.84 eV above the valence-band top and 5.10 eV below the conduction-band bottom.", "Counting from the valence-band top, the study from r²SCAN's energies, in HSE06's gap of 5.5 eV, has (0/−1) at 0.93 eV. That puts (0/−1) 4.54 eV below HSE06's conduction-band bottom. That study's energy at a charge of 0 isn't plain r²SCAN's, whose self-interaction tends to spread a carrier. The trapped hole's energy is taken from its orbital, as calculated in the same structure without that carrier.", "At a charge of −1, it has 5 O at 2.16 to 2.35 Å, where Ca had 6 O at 2.35 to 2.50 Å (of which 2 O are now 2.93 to 3.18 Å away), and lies 0.6 Å off the site. At a charge of 0, with one unpaired electron and 79% of the atoms' spin on one O, it has 5 O at 2.15 to 2.30 Å, where Ca had 6 O at 2.35 to 2.50 Å (of which 2 O are now 2.90 to 3.08 Å away), and lies 0.6 Å off the site. At a charge of +1, it has 5 O at 2.17 to 2.27 Å, where Ca had 6 O at 2.35 to 2.50 Å (of which 2 O are now 3.14 to 3.26 Å away), and lies 0.7 Å off the site, and one O atom has moved 1.0 Å off its site, and two O have formed a bond of 1.53 Å.", "At a charge of +1, DD-RSH-CAM leaves a force of 0.9 eV/Å, net of any in the perfect cell, on an atom, so that state might gain up to some tenths of an eV by relaxing. With self-interaction taken out, the study in r²SCAN traps a hole 0.93 eV from the valence-band top, at a charge of 0. Methods can differ by half an eV or more on such a carrier, even on one structure.", "No starting structure put a second hole into the first one's distortion, so a state with two may lie lower than any here, which would deepen its level or add one.", "In the study in r²SCAN, the last hole at a charge of +1 is bound hardly more deeply, if at all, than one that traps itself in the perfect crystal, which gains 0.45 eV with its self-interaction avoided. So it may belong or pass to the host, and that charge may not be stable.", "The remaining notes are on the crystal's structure and ground state.", "Learned potentials relaxed some other structures of this formula and put them higher, and DFT didn't calculate them, so one may still be lower."]}, "run_times": {"this_property": ["Our DFT code, r²SCAN DFPT permittivity and Born charges with their ground state (14 atoms, 60 k-points, further k-points of its own for the field's response): 9 s on 16 vCPUs (AMD EPYC).", "Our DFT code, RPA@r²SCAN dielectric matrix at one q-point with its ground state (14 atoms, 4 k-points, 773 empty bands, 150 eV screening cutoff): 17 s on 16 vCPUs (AMD EPYC).", "Our DFT code, DD-RSH-CAM single point (14 atoms, 30 k-points): 32 s on 16 vCPUs (AMD EPYC).", "Our DFT code, DD-RSH-CAM's screened stand-in single point with band energies (14 atoms, 30 k-points, bands at 1 k-point): 46 s on 16 vCPUs (AMD EPYC).", "Our DFT code, r²SCAN single point (14 atoms, 60 k-points): 12 s on 4 vCPUs (Intel Xeon Platinum 8259CL).", "Our DFT code, HSE06 single point with band energies (14 atoms, 30 k-points, bands at 1 k-point): 30 s on 16 vCPUs (AMD EPYC).", "Our DFT code, r²SCAN single point with band energies (14 atoms, 135 k-points, bands at 4 k-points): 13 s on 4 vCPUs (Intel Xeon 6975P-C).", "Our DFT code, r²SCAN DFPT Γ-point phonons, permittivity and Born charges with their ground state (14 atoms, 60 k-points, further k-points of its own for the field's response): 68 s on 4 vCPUs (Intel Xeon 6975P-C).", "pydefect, finite-size charge corrections, 25 runs: 2 to 3 s each on 4 vCPUs (AMD EPYC), summing to 62 s.", "Its runs, timed or not, include those on the perfect crystal, and the semilocal search for the defect's structures."]}}